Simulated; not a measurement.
{"formula": "CaAu3Si2", "space_group": "C2/m", "property": "relaxed structure and formation energy", "method": {"name": "r²SCAN", "program": "our DFT code", "known_error": "On alloys and other crystals with few anions or none in our tests, it missed measured formation enthalpies by 0.05 eV per atom and volumes by 1.5% on average. Its competing phases and elements may have used any of our builds. Put on one zero, their energies agreed within 0.13 meV per atom in nine of ten, but about one magnetic run in fifty ended in another state."}, "notes": ["A learned potential took the relaxation's first steps, and DFT finished it. No distortion of lower symmetry was looked for, except any that an order of spins or orbitals brings, so the crystal may be unstable against one.", "The values with spin–orbit coupling rest on a further run, with no atom moved. All the others leave it out. In our tests on six compounds, our DFT code and VASP differed by 0.01 eV per atom on average in the coupling's effect on the formation energy.", "The hull is built from a list of measured and predicted phases of these elements, in the same method. Most of those were relaxed by a learned potential and then loosely by DFT, which in a few left the potential's cell as it was.", "In our tests the cohesive energies of 22 transition metals missed by 0.4 eV per atom on average, and a compound carries its elements' errors in proportion.", "The states at the Fermi level are averaged over about 0.1 eV.", "A label such as Au1 counts that element's sites, in the structure's order.", "The formation energy is relative to fcc Ca, fcc Au and diamond Si.", "Our list of phases has no other structure of this formula, so none was compared."], "values": {"formation_energy_eV_per_atom": -0.42, "energy_above_hull_meV_per_atom": 52, "cohesive_energy_eV_per_atom": 4.03, "band_gap_eV": 0.0, "states_at_fermi_level_per_eV_per_atom": 0.34, "unenhanced_sommerfeld_coefficient_mJ_per_K2_per_mol_of_atoms": 0.81, "density_g_per_cm3": 9.84, "volume_Å3_per_atom": 19.32, "magnetic_order": "none", "formation_energy_with_spin_orbit_eV_per_atom": -0.436, "band_gap_with_spin_orbit_eV": 0.0, "states_at_fermi_level_with_spin_orbit_per_eV_per_atom": 0.34, "dimensions_of_bonding": 3, "is_polar": false, "nearest_neighbours_Å": {"Si–Si": 2.32, "Au–Si": 2.4, "Ca–Au": 3.08}, "neighbours": {"Ca": "7 Au at 3.08 to 3.40 Å and 7 Si at 3.28 to 3.36 Å", "Au1": "3 Si (2 at 2.49 and 1 at 2.53 Å), 5 Au (1 at 2.99, 2 at 3.02 and 2 at 3.15 Å) and 2 Ca at 3.31 and 3.40 Å", "Au2": "4 Si (1 at 2.40, 1 at 2.52 and 2 at 2.97 Å, the nearest two 133° apart), 5 Au (4 at 3.02 and 1 at 3.18 Å) and 2 Ca at 3.08 Å", "Au3": "3 Si (2 at 2.48 and 1 at 2.51 Å), 3 Au (2 at 3.15 and 1 at 3.18 Å) and 3 Ca (2 at 3.16 and 1 at 3.24 Å)", "Si1": "6 Au (4 at 2.40 to 2.53 and 2 at 2.97 Å) and 3 Ca (1 at 3.29 and 2 at 3.31 Å)", "Si2": "1 Si at 2.32 Å, 4 Au (2 at 2.49, 1 at 2.51 and 1 at 2.52 Å) and 4 Ca (2 at 3.28 and 2 at 3.36 Å)"}, "lowest_mixture_of_other_formulas": [{"formula": "Ca2Au6Si3", "space_group": "P-62m", "share_of_atoms": 0.917, "formation_energy_eV_per_atom": -0.515, "structure_is_from": "Alexandria"}, {"formula": "Si", "share_of_atoms": 0.083}], "energy_above_that_mixture_meV_per_atom": 52}, "structure": {"cell": {"a": 15.899, "b": 4.227, "c": 7.575, "beta": 114.35}, "sites": [["Ca", "4i", 0.1546, 0, 0.0743], ["Au", "4i", 0.038, 0, 0.3496], ["Au", "4i", 0.3194, 0, 0.6114], ["Au", "4i", 0.3784, 0, 0.2584], ["Si", "4i", 0.1808, 0, 0.665], ["Si", "4i", 0.4883, 0, 0.8385]], "relaxed_in": "r²SCAN", "before_relaxation": {"source": "a calculated one from the Alexandria database", "space_group": "C2/m", "cell": {"a": 16.071, "b": 4.312, "c": 7.499, "beta": 114.61}, "sites": [["Ca", "4i", 0.1546, 0, 0.0761], ["Au", "4i", 0.0381, 0, 0.3489], ["Au", "4i", 0.3193, 0, 0.6042], ["Au", "4i", 0.3767, 0, 0.2573], ["Si", "4i", 0.1833, 0, 0.6712], ["Si", "4i", 0.489, 0, 0.8361]]}}, "notes_on_the_results": {"notes": ["The relaxed crystal is itself among the listed phases, one from Alexandria.", "No lower state came from starting with parallel spins."]}, "run_times": {"relaxation_and_ground_state": ["The learned potential PET-MAD, first guess at the structure, which DFT may not use (12 atoms): 15 s on 4 vCPUs (Intel Xeon).", "Our DFT code, r²SCAN single point, 2 runs (12 atoms): 12 s (144 k-points, light settings) and 16 s (48 k-points, spin-polarised) on 4 vCPUs (AMD EPYC).", "Our DFT code, r²SCAN single point, 3 runs (12 atoms): from 8 s (144 k-points, spin-polarised, light settings) to 11 s (432 k-points) on 16 vCPUs (AMD EPYC), summing to 27 s.", "Our DFT code, r²SCAN relaxation (12 atoms, 160 k-points, 8 steps): 16 s on 16 vCPUs (AMD EPYC).", "Our DFT code, r²SCAN single point with band energies (12 atoms, 200 k-points, bands at 282 k-points): 17 s on 16 vCPUs (AMD EPYC).", "Our DFT code, r²SCAN single point with density of states (12 atoms, 80 k-points, 640-point k-mesh for the density of states): 16 s on 16 vCPUs (AMD EPYC).", "Our DFT code, r²SCAN+SOC single point with density of states (12 atoms, 80 k-points, 640-point k-mesh for the density of states): 45 s on 16 vCPUs (AMD EPYC).", "Together these used 35 vCPU-minutes."]}}